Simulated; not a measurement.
{"formula": "Ni31Si12", "space_group": "P321", "property": "relaxed structure and ground state", "method": {"name": "PBE", "program": "dft", "in_general": "The crystal is relaxed with density functional theory in a plane-wave PAW code, using PBE, a GGA functional, with spin. DFT starts from a learned potential's guess (PET-MAD or PET-OMat) where that lies near the starting structure, and from the starting structure too where the guess goes far. A few collinear magnetic orders are tried wherever a moment survives, and the relaxation keeps the starting symmetry unless such an order lowers it. All this is at 0 K, for perfectly ordered crystals, without zero-point energy, spin–orbit coupling, a Hubbard U or long-range dispersion forces."}, "structure": {"cell": {"a": 6.672, "c": 12.301}, "sites": [["Ni", "1a", 0, 0, 0], ["Ni", "2c", 0, 0, 0.403], ["Ni", "2d", "1/3", "2/3", 0.067], ["Ni", "2d", "1/3", "2/3", 0.5733], ["Ni", "6g", 0.0341, 0.3575, 0.1949], ["Ni", "6g", 0.037, 0.7023, 0.698], ["Ni", "6g", 0.0624, 0.6921, 0.9038], ["Ni", "6g", 0.0801, 0.4132, 0.4048], ["Si", "2c", 0, 0, 0.2075], ["Si", "2d", "1/3", "2/3", 0.2735], ["Si", "2d", "1/3", "2/3", 0.7753], ["Si", "3e", 0.3512, 0, 0], ["Si", "3f", 0.6814, 0, 0.5]], "relaxed_in": "PBE", "starting_structure": "a measured one from the Crystallography Open Database", "before_relaxation": {"space_group": "P321", "cell": {"a": 6.671, "c": 12.288}, "sites": [["Ni", "1a", 0, 0, 0], ["Ni", "2c", 0, 0, 0.4049], ["Ni", "2d", "1/3", "2/3", 0.0667], ["Ni", "2d", "1/3", "2/3", 0.5717], ["Ni", "6g", 0.034, 0.358, 0.1935], ["Ni", "6g", 0.038, 0.702, 0.6983], ["Ni", "6g", 0.064, 0.691, 0.9046], ["Ni", "6g", 0.079, 0.413, 0.4036], ["Si", "2c", 0, 0, 0.213], ["Si", "2d", "1/3", "2/3", 0.274], ["Si", "2d", "1/3", "2/3", 0.775], ["Si", "3e", 0.349, 0, 0], ["Si", "3f", 0.682, 0, 0.5]]}}, "values": {"volume_Å3_per_atom": 11.03, "density_g_per_cm3": 7.55, "formation_energy_eV_per_atom": -0.488, "band_gap_eV": 0.0, "magnetic_order": "none"}, "measured": ["Measured at an unlisted temperature: a = 6.671 Å and c = 12.288 Å (Frank and Schubert, Acta Crystallographica B 27, 916, 1971; COD 2106046). The relaxed volume is 0.1% larger. In the measured cell, the relaxed fractional coordinates put every atom within 0.07 Å of its measured place."], "notes_on_the_results": {"notes": ["Relaxed Ni₃₁Si₁₂: space group P321, 43 atoms in the primitive cell, 11.03 Å³ per atom, 7.55 g/cm³", "Neighbours: Ni1 has 5 Si (3 at 2.34 and 2 at 2.55 Å) and 6 Ni at 2.58 Å. Ni2 has 7 Ni (1 at 2.39, 3 at 2.46 and 3 at 2.53 Å) and 4 Si (1 at 2.40 and 3 at 2.44 Å). Ni3 has 4 Si (3 at 2.32 and 1 at 2.54 Å) and 9 Ni (3 at 2.55, 3 at 2.57 and 3 at 2.76 Å). Ni4 has 4 Si (3 at 2.45 and 1 at 2.49 Å) and 9 Ni (3 at 2.55, 3 at 2.61 and 3 at 2.67 Å). Ni5 has 4 Si at 2.25 to 2.41 Å and 8 Ni at 2.46 to 2.71 Å [anticuboctahedron]. Ni6 has 4 Si at 2.31 to 2.49 Å and 9 Ni at 2.46 to 2.82 Å. Ni7 has 4 Si at 2.32 to 2.67 Å and 8 Ni at 2.46 to 2.76 Å. Ni8 has 3 Si (1 at 2.30, 1 at 2.34 and 1 at 2.41 Å) and 8 Ni at 2.52 to 2.82 Å. Si1 has 11 Ni at 2.29 to 2.67 Å. Si2 has 10 Ni at 2.25 to 2.54 Å. Si3 and Si5 have 10 Ni at 2.30 to 2.49 Å. Si4 has 9 Ni (4 at 2.32, 1 at 2.34 and 4 at 2.41 Å). The shortest Si–Si distance is 3.47 Å.", "Formation energy: −0.488 eV per atom, from ferromagnetic fcc Ni (space group Fm-3m) and Si (space group Fd-3m).", "Magnetism: no moments. No lower state came from starting with parallel spins.", "Band gap (PBE): none, so it is a metal. The density of states at the Fermi level, averaged over about 0.1 eV, is 0.62 per eV per atom."]}, "run_times": {"this_calculation": ["The learned potential PET-OMat, first guess at the structure, which DFT may not use (43 atoms): 7 s on 4 vCPUs (AMD EPYC).", "PBE single point, 2 runs (43 atoms): 47 s (81 k-points, light settings) and 94 s (36 k-points, spin-polarised) on 4 vCPUs (Intel Xeon).", "PBE single point, 3 runs (43 atoms): from 40 s to 46 s (both of those: 81 k-points, spin-polarised, light settings) on 16 vCPUs, summing to 2.2 min.", "PBE relaxation (43 atoms, 108 k-points, 5 steps): 52 s on 16 vCPUs (Intel Xeon).", "PBE single point with band energies (43 atoms, 144 k-points, bands at 69 k-points): 82 s on 16 vCPUs (AMD EPYC).", "Together these used 81 vCPU-minutes."]}}